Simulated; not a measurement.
{"material": "amorphous InGaZnO₄", "defect": "Y in place of In", "method": "These results are calculated by density functional theory, in the hybrid HSE06 unless a key names another functional. The film is modelled by 6 periodic cells, with no surface, which were chosen from 8 for a low energy and a wide gap. First the learned potential PET-MAD-S 1.6 quenched them from the melt at about 60 K/ps, with springs to keep hot anions from pairing. r²SCAN then aged each by keeping whichever of over 100 local disturbances lowered it, and r²SCAN+rVV10 relaxed it to zero stress. Plain r²SCAN then relaxed its atoms once more. Each site is a random In atom of a cell. The film only relaxes about the defect, and isn't melted or annealed with it, so an impurity that was there during growth may be bonded otherwise. Our plane-wave PAW DFT code relaxed each charge at fixed volume and spin, first in r²SCAN (500 eV) from distorted starts and from the neighbouring charges' structures, and then in HSE06 (450 eV) from the best of those, at the k-point (¼, ¼, ¼), with Γ too for the band edges. Spin–orbit coupling and zero-point motion are left out. Charged cells have Kumagai and Oba's correction, and vertical levels that of Gake et al., both in our own code, with the film's dielectric constants from perturbation theory in r²SCAN, at Γ in one to three of its cells.", "known_error": "In our tests, mostly on vacancies, H and main-group guests in oxides and nitrides, a site's thermodynamic level in HSE06 moved by 0.05 eV in VASP at the same structures (root mean square), by 0.2 in a cell four times as large, and by 0.2 with 60% more starts, which moved a mean of six sites by 0.1. Most hardly moved, and a few by 1 eV or more. Those starts moved HSE06's vertical levels by 0.4 eV, and formation energies in both HSE06 and r²SCAN by 0.2, apart from two sites in Si₃N₄. Where we compared them, HSE06's gaps of such cells lay from about 1.5 eV under measured ones (SiO₂ and AlN) to about 1 over (Nb₂O₅), so whether a level near an edge is in a real film's gap isn't settled.", "check_against_measurements": "In HSE06, eleven vertical levels in amorphous oxides were 0.9 eV from measured absorption, photoemission and detrapping energies (root mean square), which misses our bar of 0.6, though an absorption also has the attraction that these leave out. The error in a change was 1.2 eV, against 2.1 for predicting none. HSE06's thermodynamic levels in two silicate glasses failed against redox potentials in melts: under 80% of pairs were in order, and changes were worse than predicting none. A melt compensates each charge and these cells don't, and the errors follow the defect's charge, by about 1 eV for each unit.", "definitions": "A level is the Fermi level at which two relaxed charges are equal in energy, whatever barrier lies between them. A vertical level keeps the atoms of its first charge, and has no attraction between electron and hole. Each method's edges are its own highest filled and lowest empty levels of the same cell with nothing added. They can be tail states, and they and the film's own traps can lie on the miscoordinated atoms that a fast quench leaves. U is the level at which a charge gains an electron less that at which it loses one. It is given only at sites where every carrier is on or beside the defect, and the spin on the Y changes in both steps with no bond between anions made or broken, so its mean needn't be the difference of the mean levels. A carrier counts as spread if under about half of it lies in a sphere of 15 atoms' volume. So small a cell can't hold a shallow, hydrogen-like state. A state with no unpaired electron is spin-restricted. Each method has its own state of each charge, which is the lowest that it found, except that one with a spread carrier has to be 0.7 eV lower to count, and one with a carrier trapped elsewhere 0.5 eV. Charges that weren't tried can be lower, as the film itself can trap further carriers. A bond is any contact within 0.45 Å of the covalent radii's sum that no third atom bridges at over 80°. Formation energies have the Fermi level at the method's own valence edge, and exchange atoms with hcp Y and tetragonal In. They leave out what the glass itself gained, where undoing the defect shows a gain. If the Y held all the change, its formal valence would be the charge plus 3. An atom's spin or share is that in its Voronoi cell.", "charges_tried": ["+1", "0", "−1"], "site": "5 of 6", "place_angstrom": [4.04, 1.18, 6.01], "bonds_of_the_In_that_was_there_in_r2scan": "O at 2.08, O at 2.14, O at 2.21, O at 2.22, O at 2.23, O at 2.25 Å", "the_host_cells_atoms_by_number_of_bonds_in_r2scan": {"Ga": {"4": 8, "5": 6, "6": 1}, "In": {"5": 9, "6": 6}, "O": {"3": 26, "4": 33, "5": 1}, "Zn": {"4": 9, "5": 6}}, "structure_before_relaxing_made_from_the_r2scan_host": {"lattice_angstrom": [[10.6, -0.059, 0.395], [-0.066, 11.175, 0.141], [0.393, 0.138, 10.858]], "positions_angstrom": {"Ga1": [1.38, 1.58, 4.5], "Ga2": [7.53, 7.0, 7.79], "Ga3": [9.62, 3.79, 11.62], "Ga4": [6.83, 8.03, 1.94], "Ga5": [9.24, 5.79, 5.77], "Ga6": [1.79, 3.6, 10.09], "Ga7": [7.7, 9.01, 9.91], "Ga8": [8.9, 9.95, 2.84], "Ga9": [10.63, 9.94, 10.48], "Ga10": [6.16, 10.02, 4.34], "Ga11": [10.18, 0.3, 7.82], "Ga12": [4.55, 5.73, 8.02], "Ga13": [0.6, 0.94, 1.08], "Ga14": [3.79, 7.86, 2.95], "Ga15": [2.96, 10.73, 3.1], "In16": [4.74, 8.88, 8.29], "In17": [5.61, 6.95, 5.17], "In18": [6.97, 5.19, 2.85], "In19": [2.23, 6.42, 6.03], "In20": [8.05, 1.34, 9.71], "In21": [6.56, 4.03, 5.97], "In22": [4.73, 2.64, 8.94], "In23": [10.04, 5.07, 8.82], "In24": [2.7, 0.05, 8.93], "In25": [8.59, 1.82, 3.44], "In26": [10.65, 8.45, 7.77], "In27": [0.81, 7.82, 3.64], "In28": [9.82, 7.12, 0.9], "In29": [0.23, 4.5, 3.02], "O30": [0.6, 2.84, 11.37], "O31": [8.21, 6.08, 9.19], "O32": [2.21, 4.14, 2.46], "O33": [0.51, 6.43, 2.05], "O34": [2.48, 11.25, 4.87], "O35": [0.88, 3.6, 8.49], "O36": [1.32, 8.24, 10.39], "O37": [10.33, 5.34, 10.89], "O38": [8.12, 6.76, 2.06], "O39": [5.58, 7.15, 3.04], "O40": [2.74, 2.77, 5.14], "O41": [0.54, 1.57, 6.31], "O42": [2.83, 6.67, 3.99], "O43": [5.39, 4.55, 9.18], "O44": [3.86, 10.44, 7.25], "O45": [8.47, 1.33, 7.61], "O46": [1.84, 1.09, 2.49], "O47": [6.68, 8.7, 5.5], "O48": [3.15, 2.37, 10.46], "O49": [8.86, 3.96, 2.55], "O50": [7.97, 11.05, 4.67], "O51": [1.2, -0.35, -0.07], "O52": [6.78, 8.56, 8.34], "O53": [3.13, 1.77, 7.86], "O54": [9.65, 8.81, 4.06], "O55": [5.58, 0.54, 4.77], "O56": [8.51, 3.34, 10.25], "O57": [6.19, 5.92, 7.02], "O58": [2.16, 9.14, 2.52], "O59": [5.65, 2.38, 6.96], "O60": [4.06, 10.01, 10.06], "O61": [4.07, 7.58, 6.56], "O62": [4.29, 9.35, 4.07], "O63": [10.51, 2.56, 4.36], "O64": [3.48, 7.29, 1.2], "O65": [7.12, 10.67, 10.28], "O66": [7.86, 2.65, 5.19], "O67": [10.95, 5.73, 5.14], "O68": [5.98, 4.92, 0.96], "O69": [9.68, 0.44, 2.34], "O70": [9.35, 9.18, 1.2], "O71": [4.34, 11.2, 1.99], "O72": [1.4, 8.38, 5.66], "O73": [4.21, 7.08, 9.25], "O74": [0.95, 6.62, 7.83], "O75": [9.0, 7.33, 6.73], "O76": [7.11, 1.85, 1.99], "O77": [5.32, 4.84, 4.45], "O78": [6.61, 8.07, 11.09], "O79": [1.01, 10.21, 8.31], "O80": [9.51, 10.02, 7.08], "O81": [9.87, 11.61, 9.85], "O82": [7.02, 9.69, 2.68], "O83": [9.47, 8.56, 9.65], "O84": [2.6, 5.19, 10.42], "O85": [4.55, 2.83, 2.53], "O86": [6.02, 1.85, 10.33], "O87": [9.13, 4.42, 7.02], "O88": [7.72, 5.6, 4.8], "O89": [3.25, 4.88, 7.04], "Zn90": [2.38, 8.95, 0.52], "Zn91": [7.26, 0.97, 6.08], "Zn92": [7.14, 4.77, 10.0], "Zn93": [3.66, 4.05, 3.83], "Zn94": [3.07, 9.4, 5.75], "Zn95": [8.57, 9.28, 5.63], "Zn96": [1.99, 3.18, 6.99], "Zn97": [5.28, 6.62, 10.97], "Zn98": [5.12, -0.26, 0.12], "Zn99": [5.55, 1.21, 2.92], "Zn100": [2.28, 5.76, 1.36], "Zn101": [5.82, 2.95, 1.01], "Zn102": [2.97, 2.49, 1.53], "Zn103": [9.54, 2.65, 6.36], "Zn104": [2.14, 6.77, 9.43], "Y105": [4.04, 1.18, 6.01]}}, "gap_in_hse06_ev": 2.5, "gap_in_r2scan_ev": 1.34, "levels": [{"charges": "+1/0", "above_valence_edge_in_hse06_ev": 0.84, "below_conduction_edge_in_hse06_ev": 1.66, "above_valence_edge_in_r2scan_ev": 0.09, "notes_on_hse06": ["Here a carrier lies mainly on the film's atoms beyond the defect's first neighbours at charge +1, in a trap that the film has anyway or that the defect made."]}, {"charges": "0/−1", "above_valence_edge_in_hse06_ev": null, "below_conduction_edge_in_hse06_ev": null, "notes_on_hse06": ["Here there is no value, as a carrier is spread over the cell at charge −1."]}], "states_in_hse06": [{"charge": "+1", "unpaired_electrons": 1, "carriers": "some trapped elsewhere in the film", "lowest_of_the_charges_tried_at_fermi_levels": "below 0.84 eV", "formation_energy_in_r2scan_ev": -5.01, "correction_included_in_hse06_ev": 0.16, "bonds_of_the_added_Y": "O at 2.23, O at 2.24, O at 2.24, O at 2.27, O at 2.29, O at 2.31 Å", "atoms_with_most_spin": [{"atom": "O50", "spin": 0.86, "from_the_added_atom_angstrom": 4.4, "bonds": "Zn at 2.06, Zn at 2.19, In at 2.43 Å"}], "other_minima": [{"uncorrected_energy_over_this_in_hse06_ev": 1.0, "unpaired_electrons": 1, "carriers": "on or beside the defect"}], "unpaired_electrons_tried_in_either_method": [1], "starts": {"HSE06": 3, "r²SCAN": 15}, "largest_force_ev_per_angstrom": 0.038, "relaxed_positions_of_atoms_that_moved_over_0.15_angstrom": {"Ga10": [5.94, 9.78, 4.33], "In17": [5.31, 6.86, 5.16], "In25": [8.65, 1.97, 3.43], "In27": [0.67, 7.9, 3.64], "O42": [3.2, 6.49, 4.19], "O47": [6.58, 8.55, 5.49], "O50": [8.11, 11.14, 4.87], "O55": [5.79, 0.37, 4.75], "O61": [3.95, 7.64, 6.65], "O62": [4.16, 9.26, 4.1], "O71": [4.36, 11.03, 2.03], "O88": [7.84, 5.5, 4.8], "Zn91": [7.26, 1.05, 6.23], "Zn95": [8.44, 9.14, 5.69]}}, {"charge": "0", "unpaired_electrons": 0, "lowest_of_the_charges_tried_at_fermi_levels": "above 0.84 eV", "formation_energy_in_r2scan_ev": -4.92, "bonds_of_the_added_Y": "O at 2.17, O at 2.23, O at 2.25, O at 2.25, O at 2.29, O at 2.34 Å", "unpaired_electrons_tried_in_either_method": [0], "starts": {"HSE06": 2, "r²SCAN": 7}, "largest_force_ev_per_angstrom": 0.023, "relaxed_positions_of_atoms_that_moved_over_0.15_angstrom": {"O43": [5.35, 4.66, 9.29], "O50": [8.14, 11.0, 4.55], "O55": [5.71, 0.43, 4.81], "O59": [5.58, 2.57, 7.03], "Zn91": [7.45, 0.81, 5.98]}}, {"charge": "−1", "unpaired_electrons": 1, "carriers": "some spread over the cell", "bonds_of_the_added_Y": "O at 2.17, O at 2.23, O at 2.24, O at 2.25, O at 2.29, O at 2.34 Å", "atoms_with_most_spin": [{"atom": "In18", "spin": 0.04, "from_the_added_atom_angstrom": 5.8, "bonds": "O at 2.09, O at 2.13, O at 2.14, O at 2.27, O at 2.34, O at 2.44 Å"}], "unpaired_electrons_tried_in_either_method": [1], "starts": {"HSE06": 2, "r²SCAN": 8}, "largest_force_ev_per_angstrom": 0.019, "relaxed_positions_of_atoms_that_moved_over_0.15_angstrom": {"O50": [8.15, 11.02, 4.56], "O55": [5.71, 0.43, 4.8], "O59": [5.61, 2.53, 7.03], "Zn91": [7.43, 0.83, 5.99]}}]}